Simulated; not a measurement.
{"molecule": "Ru(MeCp)", "what": "The cross section and rate for the ionisation of (methylcyclopentadienyl)ruthenium by electrons, with its polarisability, in the gas", "formula": "C6H7Ru", "ligands": {"MeCp": "methylcyclopentadienyl"}, "about": "Each species is calculated as one molecule in vacuum, in its lowest form found. Molecules are chosen to fill series, and some have never been made.", "series": ["The ions of M(MeCp), in the gas", "The ions of RuX, in the gas"], "method": {"structure": "The lowest form found of the neutral, a doublet, from starts that the learned potential OrbMol-v2 proposed. It was relaxed in ωB97X-D3(BJ), in PySCF.", "cross_section": "The binary-encounter-Bethe (BEB) model of Kim and Rudd (Phys. Rev. A 50, 3954), a formula with no fitted constant, on the binding and kinetic energies of Hartree–Fock orbitals from PySCF 2.15.1. Those are in def2-TZVP. The level with the largest share (89%) of the orbital that ωB97X-D3(BJ)'s ion lacks is moved to ωB97M-V's vertical ionisation energy, as is any that lies above that, and the others keep Hartree–Fock's energies, which are often too deep. The rates depend strongly on those levels, so they're rougher than the peak. It's the total over all the ions that a collision gives, but leaves out excitation followed by autoionisation. Orbitals of like energies are listed together. Atoms beyond Ne have that basis uncontracted, and SBKJC core potentials, after Huo and Kim (Chem. Phys. Lett. 319, 576). Ionisation from those cores is left out.", "on_G₀W₀'s_levels": "The same sum, on ωB97X-D3(BJ)'s orbitals in that basis, with their binding energies from PySCF's G₀W₀ (density-fitted, by analytic continuation), and with no level moved. Each estimates a band of the photoelectron spectrum, without spin–orbit coupling, though beyond about 20 eV a real band often breaks up into satellites. Levels that DFT puts deeper than 40 eV only keep DFT's energies, and are marked so. A level's make-up is Löwdin's, in the free atoms' orbitals. Each spin has levels of its own, which only roughly stand for the ion's multiplets.", "dipole_and_polarisability": "ωB97M-V without its VV10 term, in PySCF, with all electrons in x2c-TZVPPall and diffuse functions. The polarisability is the electronic part alone, from the dipole in small static fields."}, "checks_against_measurements": ["On 1 measured peak cross section of a transition metal's compound, BEB on Hartree–Fock's levels is off by 0.30 Å² (2.0%), but that is too few to judge. BEB on G₀W₀'s levels is off by 9.7%.", "The rates, and the cross sections away from the peak, aren't checked.", "On 23 measured first photoelectron bands of transition metals' compounds (mostly closed shells), G₀W₀ is off by a mean of 0.25 eV (2.6%) and at most 0.7 eV, which passes the limit of 5% that was set beforehand. Their deeper levels aren't checked.", "On 16 measured polarisabilities (of hydrides, halides, three metallocenes and OsO4), ωB97M-V is off by a mean of 0.31 Å³ (3.6%), which passes the limit of 6% that was set beforehand, as do its trends. It had no case like this one, so this counts as unchecked."], "vertical_ionisation_energy_eV": {"ωB97M-V": 5.58, "PBE0-D3(BJ)": 5.6, "r²SCAN-D4": 5.6, "B2GP-PLYP-D3(BJ)": 5.47, "CCSD(T)": 5.51}, "Hartree–Fock_orbitals_[binding_eV,kinetic_eV,electrons]": [[6.4, 42.3, 1, "moved to the ionisation energy"], [8.2, 45.1, 1], [8.2, 53.0, 1], [8.5, 61.4, 1], [8.9, 32.9, 1], [9.2, 61.9, 2], [9.6, 58.6, 1], [9.8, 46.6, 1], [10.1, 58.5, 1], [11.3, 50.7, 1], [13.2, 29.7, 2], [13.2, 35.5, 2], [13.7, 38.2, 2], [14.4, 35.2, 2], [15.0, 33.1, 1], [15.3, 34.3, 1], [15.4, 28.3, 2], [15.5, 25.2, 2], [18.2, 31.4, 2], [19.4, 33.2, 2], [19.9, 34.8, 2], [24.1, 39.1, 2], [25.9, 41.3, 2], [27.3, 37.8, 2], [31.2, 39.2, 2], [56.7, 59.4, 2], [58.4, 59.5, 3], [59.9, 59.0, 1], [85.3, 36.9, 2], [305.3, 435.9, 12]], "BEB_cross_section_Å²": {"8 eV": 0.517, "10 eV": 1.47, "12 eV": 2.9, "15 eV": 5.16, "20 eV": 9.34, "30 eV": 15.2, "50 eV": 19.8, "70 eV": 20.7, "100 eV": 20.0, "200 eV": 15.9, "500 eV": 9.35, "1000 eV": 5.67}, "its_peak": {"eV": 72, "Å²": 20.7}, "BEB_rate_coefficient_for_Maxwellian_electrons_m³_per_s": {"kT = 2 eV": {"value": 1.9e-15, "with_the_methods'_highest_and_lowest_ionisation_energies": [1.9e-15, 2e-15]}, "kT = 3 eV": {"value": 9.1e-15, "with_the_methods'_highest_and_lowest_ionisation_energies": [9.1e-15, 9.4e-15]}, "kT = 5 eV": {"value": 4.1e-14, "with_the_methods'_highest_and_lowest_ionisation_energies": [4.1e-14, 4.1e-14]}, "kT = 10 eV": {"value": 1.7e-13, "with_the_methods'_highest_and_lowest_ionisation_energies": [1.7e-13, 1.7e-13]}}, "on_G₀W₀'s_levels": {"G₀W₀_levels_[binding_eV,kinetic_eV,electrons,make-up]": [[5.5, 47.9, 1, "48% C 2p, 46% Ru 4d"], [6.6, 59.5, 2, "88% Ru 4d"], [7.0, 60.2, 2, "88% Ru 4d"], [7.1, 62.1, 1, "90% Ru 4d"], [7.5, 62.8, 1, "90% Ru 4d"], [9.2, 38.7, 2, "73% C 2p, 21% Ru 4d"], [9.3, 41.5, 1, "66% C 2p, 27% Ru 4d"], [9.7, 45.0, 1, "58% C 2p, 37% Ru 4d"], [12.2, 31.4, 2, "84% C 2p"], [12.2, 36.1, 2, "72% C 2p, 25% H 1s"], [12.5, 37.2, 2, "86% C 2p"], [13.3, 36.1, 2, "72% C 2p, 21% H 1s"], [13.8, 34.4, 2, "66% C 2p, 26% H 1s"], [14.4, 28.8, 2, "61% C 2p, 33% H 1s"], [14.5, 25.8, 2, "70% C 2p, 24% H 1s"], [16.5, 32.9, 2, "59% C 2p, 21% H 1s"], [17.4, 32.9, 2, "50% C 2p, 24% H 1s"], [17.8, 35.6, 2, "50% C 2p, 24% C 2s"], [21.1, 40.1, 2, "45% C 2s, 29% C 2p"], [22.2, 42.2, 2, "54% C 2s, 29% C 2p"], [23.6, 38.6, 2, "56% C 2s, 22% C 2p"], [26.4, 39.9, 2, "63% C 2s, 22% C 2p"], [50.7, 60.0, 3, "99% Ru 4p", "DFT's"], [51.6, 59.6, 3, "98% Ru 4p", "DFT's"], [74.6, 37.2, 2, "96% Ru 4s", "DFT's"], [279.5, 435.5, 12, "99% C 1s", "DFT's"]], "BEB_cross_section_Å²": {"8 eV": 1.11, "10 eV": 2.81, "12 eV": 4.65, "15 eV": 7.74, "20 eV": 12.8, "30 eV": 19.4, "50 eV": 24.2, "70 eV": 24.9, "100 eV": 23.8, "200 eV": 18.6, "500 eV": 10.9, "1000 eV": 6.55}, "its_peak": {"eV": 67, "Å²": 24.9}, "BEB_rate_coefficient_for_Maxwellian_electrons_m³_per_s": {"kT = 2 eV": 3.3e-15, "kT = 3 eV": 1.4e-14, "kT = 5 eV": 5.9e-14, "kT = 10 eV": 2.2e-13}, "agreement": "Its first level, at 5.48 eV, is 2% below ωB97M-V's vertical ionisation energy without its spin–orbit shift. Its peak is 20% above that on Hartree–Fock's levels, and its rate at kT = 3 eV is 58% above theirs."}, "in_ωB97M-V": {"dipole_moment_D": 1.54, "mean_polarisability_Å³": 15.6}, "atoms_in_ωB97X-D3(BJ)_Å": "Ru 0.000 0.000 0.000; C -1.953 0.921 -0.188; C -1.069 1.659 0.689; C -0.670 3.096 0.512; C -0.765 0.842 1.845; C -1.324 -0.445 1.600; C -2.058 -0.396 0.344; H -2.432 1.306 -1.088; H 0.303 3.296 0.986; H -0.596 3.356 -0.555; H -1.414 3.769 0.972; H -0.204 1.158 2.724; H -1.267 -1.309 2.262; H -2.636 -1.218 -0.081", "run_times": ["ωB97X-D3(BJ) relaxations of a neutral species, with its vibrations, and its single points in four functionals and with spin–orbit coupling, and its ions at that structure, its Hartree–Fock orbitals and its dipole in small fields, in PySCF (14 atoms): 1,453 s on 8 vCPUs (AMD EPYC).", "ωB97X-D3(BJ) single points of a neutral and its cation, with the neutral's Hartree–Fock orbitals and G0W0 levels, in PySCF (14 atoms): 191 s on 8 vCPUs (AMD EPYC)."]}